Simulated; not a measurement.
{"formula": "BaTiO3", "space_group": "P2_1/m", "property": "band gap", "method": {"name": "HSE06, without phonons or spin–orbit coupling, but for the values that name the coupling", "program": "dft"}, "notes": ["HSE06's band edges were sought on its k-mesh, at points where the ground state's bands lie at or near their edges, and where its own levels pointed to a narrower gap. So a place that symmetry doesn't fix is usually taken from those bands, and is only rough.", "Coordinates of k are in the reciprocal axes of the conventional cell.", "The remaining notes are on the crystal's structure and ground state.", "The crystal lies 74 meV per atom above another structure of this formula, a measured one (COD 9016624) in space group R3m."], "values": {"band_gap_eV": 5.27, "gap_type": "indirect", "valence_top_at": "near k = (0.49, 0, −0.24)", "conduction_bottom_at": "Γ", "least_direct_gap_eV": 5.41, "least_direct_gap_at": "Γ", "band_gap_with_spin_orbit_eV": 5.27}, "measured": ["Measured on BaTiO3 (perovskite): band gap 3.2 eV (approximate, undoped).", "Measured on BaTiO3 (perovskite, P4mm): band gap 3.3 eV (approximate).", "Measured on BaTiO3 (tetragonal, P4mm): smallest direct gap 3.05 eV (single crystal, 298 K, from k^2 extrapolation, optical absorption edge).", "Measured on BaTiO3 (tetragonal, P4mm): smallest direct gap 3.13 eV (single crystal, 298 K, from k^2 extrapolation, optical absorption edge)."], "structure": {"cell": {"a": 5.666, "b": 5.338, "c": 6.727, "beta": 109.06}, "sites": [["Ba", "2e", 0.0494, 0.25, 0.252], ["Ti", "2e", 0.4199, 0.25, 0.9082], ["O", "2e", 0.183, 0.25, 0.6616], ["O", "4f", 0.3151, 0.5022, 0.0636]], "relaxed_in": "r²SCAN", "starting_structure": "a calculated one from the Alexandria database"}, "ground_state": {"method": "r²SCAN", "program": "dft", "energy_above_hull_meV_per_atom": 74, "band_gap_eV": 4.2, "magnetic_order": "none"}, "notes_on_the_results": {"notes": ["Spin–orbit coupling doesn't change the gap in r²SCAN on this structure, and so is taken not to change HSE06's."], "on_the_method": {"known_error": "In our tests on 35 oxides of early transition metals to which it gave over 4 eV, HSE06's gap was always wider than the measured one, mostly an edge of absorption, by 1.0 eV on average."}}, "run_times": {"this_property": ["HSE06 single point with band energies (10 atoms, 30 k-points, bands at 8 k-points): 14 s on 16 vCPUs (AMD EPYC).", "r²SCAN+SOC single point with band energies (10 atoms, 60 k-points, with a search for the band edges over many further k-points): 11 s on 16 vCPUs (AMD EPYC).", "Together these used 6.7 vCPU-minutes.", "Of these, the runs added for a study of the band edges with spin–orbit coupling (methods run: r²SCAN+SOC) used 2.9 vCPU-minutes.", "A calculation may also rest on runs that weren't added for it."]}}